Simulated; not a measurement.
{"formula": "In5As3S3", "space_group": "Pmm2", "property": "relaxed structure and formation energy", "method": {"name": "r²SCAN+rVV10", "program": "dft", "known_error": "On compounds with a large volume per atom in our tests, it missed measured formation enthalpies by 0.06 eV per atom and volumes by 1.7% on average. Its competing phases and elements may have used one too. Put on one zero, their energies agreed within 0.13 meV per atom in nine of ten, but about one magnetic run in fifty ended in another state."}, "notes": ["A learned potential took the relaxation's first steps, and DFT finished it. No distortion of lower symmetry was looked for, except any that an order of spins or orbitals brings, so the crystal may be unstable against one.", "The hull is built from a list of measured and predicted phases of these elements, in the same method. Most of those were relaxed by a learned potential and then loosely by DFT, which in a few left the potential's cell as it was.", "A label such as In1 counts that element's sites, in the structure's order.", "The formation energy is relative to fcc In, grey As and orthorhombic S₈.", "Our list of phases has no other structure of this formula, so none was compared."], "caution": "Some of these results are doubtful; see the notes after them.", "values": {"formation_energy_eV_per_atom": -0.493, "energy_above_hull_meV_per_atom": 55, "cohesive_energy_eV_per_atom": 3.37, "band_gap_eV": 0.64, "gap_is_direct": true, "least_direct_gap_eV": 0.64, "density_g_per_cm3": 4.83, "volume_Å3_per_atom": 27.98, "magnetic_order": "none", "dimensions_of_bonding": 3, "is_polar": true, "nearest_neighbours_Å": {"In–S": 2.4, "In–As": 2.6}, "neighbours": {"In1": "4 As (2 at 2.60 and 2 at 2.61 Å) [InAs₄ tetrahedron, angles 106 to 116°]", "In2": "3 S (1 at 2.40 and 2 at 2.56 Å) and 1 As at 2.63 Å [InS₃As tetrahedron]", "In3": "1 S at 2.50 Å and 3 As (2 at 2.60 and 1 at 2.63 Å) [InSAs₃ tetrahedron, angles 107 to 114°]", "As1 and As2": "4 In at 2.60 to 2.63 Å", "S1": "2 In at 2.40 Å (104° apart)", "S2": "3 In (1 at 2.50 and 2 at 2.56 Å)"}, "shortest_distances_of_other_pairs_Å": {"In–In": 3.77}, "lowest_mixture_of_other_formulas": [{"formula": "InAs", "space_group": "F-43m", "share_of_atoms": 0.545, "formation_energy_eV_per_atom": -0.36, "structure_is_from": "the Materials Project"}, {"formula": "In2S3", "space_group": "I4_1/amd", "share_of_atoms": 0.455, "formation_energy_eV_per_atom": -0.772, "structure_is_from": "the Materials Project"}], "energy_above_that_mixture_meV_per_atom": 55}, "structure": {"cell": {"a": 4.167, "b": 12.451, "c": 5.933}, "sites": [["In", "1a", 0, 0, 0], ["In", "2g", 0, 0.3485, 0.0274], ["In", "2h", 0.5, 0.1768, 0.5052], ["As", "1c", 0.5, 0, 0.2634], ["As", "2g", 0, 0.1779, 0.7669], ["S", "1b", 0, 0.5, 0.7775], ["S", "2h", 0.5, 0.3461, 0.2776]], "relaxed_in": "r²SCAN+rVV10", "before_relaxation": {"source": "a calculated one, made by putting other elements into a structure from the Materials Project or the Crystallography Open Database and relaxing it with the learned potential PET-OMat", "space_group": "Pmm2", "cell": {"a": 4.255, "b": 12.73, "c": 6.062}, "sites": [["In", "1a", 0, 0, 0], ["In", "2g", 0, 0.3453, 0.0304], ["In", "2h", 0.5, 0.1741, 0.5055], ["As", "1c", 0.5, 0, 0.2606], ["As", "2g", 0, 0.177, 0.7649], ["S", "1b", 0, 0.5, 0.7979], ["S", "2h", 0.5, 0.3398, 0.2749]]}}, "notes_on_the_results": {"notes": ["With a gap as narrow as this crystal's, r²SCAN+rVV10 can put the wrong valley lowest, as it does in Ge.", "Through its 4 As, In1 shares corners with 12 In (In–As–In 106 to 112°). Through its 1 As and 3 S, In2 shares corners with 8 In (In–S/As–In 104 to 112°). Through its 3 As and 1 S, In3 shares corners with 11 In (In–S/As–In 107 to 114°).", "The relaxed crystal is itself among the listed phases, one from Alexandria.", "No moments survive from a start with parallel spins.", "The band gap is direct, at Γ. The valence bands are as high at the zone-boundary point k = (0, 0.5, 0), to within 0.01 eV. Here k is in the reciprocal axes of the conventional cell.", "At its size, the gap in r²SCAN+rVV10 is typically 20 to 40% too narrow, by our tests, and can be under half the real one."]}, "run_times": {"relaxation_and_ground_state": ["r²SCAN+rVV10 single point, 2 runs (11 atoms): 14 s (150 k-points) and 19 s (32 k-points, spin-polarised) on 4 vCPUs.", "r²SCAN+rVV10 relaxation (11 atoms, 64 k-points, 6 steps): 34 s on 4 vCPUs (Intel Xeon 6975P-C).", "r²SCAN+rVV10 single point with band energies, 2 runs (11 atoms, 72 k-points): 15 s (bands at 15 k-points) and 86 s (bands at 111 k-points) on 4 vCPUs (Intel Xeon).", "Together these used 11 vCPU-minutes."]}}